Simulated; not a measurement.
{"formula": "CuMgP4O12", "space_group": "C2/c", "property": "Raman spectrum", "method": {"name": "harmonic modes at Γ, from force constants by displacements in r²SCAN, and Raman tensors by perturbation theory in PBEsol, with Placzek's formula for a powder's areas at 532 nm and 300 K, off resonance", "program": "The DFT code, with our own scripts for the modes, their symmetries and their areas", "known_error": "In our tests on 11 magnets with a gap, ten of them with a U, half of 62 measured Raman lines were met within 1.2%, and nine in ten within 3.8%."}, "notes": ["Strongest means of largest area. Widths aren't calculated, and a narrow line may stand taller.", "At third order the DFT code takes a magnet only in a GGA without a U, whose gap is usually far too narrow, and the response may then be several times too large. So the lines' areas, the permittivity and any longitudinal frequency are unsettled, and nothing that rests on them counts as a value.", "Only a few kinds of bond are examined in naming a mode's motion, so it may also stretch others.", "Scattering by magnons is left out.", "The remaining notes are on the crystal's structure and ground state.", "r²SCAN can choose the wrong magnetic order, or give one to a crystal that really has none."], "caution": "Some of these results are doubtful; see the notes after them.", "values": {"lines_allowed_by_symmetry": 51, "strongest_line_cm-1": null, "strongest_line_percent_of_area": null, "strongest_line_efficiency_1e-9_per_cm_per_sr": null, "total_efficiency_1e-9_per_cm_per_sr": null, "lines": [{"frequency_cm-1": 87, "symmetry": "Ag", "area_percent_of_strongest": null, "kinetic_energy_and_motion": "O 95%; bends P₄O₁₂ groups"}, {"frequency_cm-1": 91, "symmetry": "Ag", "area_percent_of_strongest": null, "kinetic_energy_and_motion": "O 78%, P 22%; turns P₄O₁₂ groups"}, {"frequency_cm-1": 91, "symmetry": "Bg", "area_percent_of_strongest": null, "kinetic_energy_and_motion": "O 84%; bends P₄O₁₂ groups"}, {"frequency_cm-1": 104, "symmetry": "Bg", "area_percent_of_strongest": null, "kinetic_energy_and_motion": "O 74%, P 24%; turns P₄O₁₂ groups"}, {"frequency_cm-1": 116, "symmetry": "Bg", "area_percent_of_strongest": null, "kinetic_energy_and_motion": "O 81%, P 17%; turns P₄O₁₂ groups"}, {"frequency_cm-1": 147, "symmetry": "Bg", "area_percent_of_strongest": null, "kinetic_energy_and_motion": "O 69%, P 26%"}, {"frequency_cm-1": 157, "symmetry": "Ag", "area_percent_of_strongest": null, "kinetic_energy_and_motion": "O 73%, P 25%; turns P₄O₁₂ groups"}, {"frequency_cm-1": 174, "symmetry": "Ag", "area_percent_of_strongest": null, "kinetic_energy_and_motion": "O 73%, P 24%; turns P₄O₁₂ groups"}, {"frequency_cm-1": 189, "symmetry": "Bg", "area_percent_of_strongest": null, "kinetic_energy_and_motion": "O 87%; bends P₄O₁₂ groups"}, {"frequency_cm-1": 216, "symmetry": "Bg", "area_percent_of_strongest": null, "kinetic_energy_and_motion": "O 70%, Mg 15%; bends P₄O₁₂ groups"}, {"frequency_cm-1": 220, "symmetry": "Ag", "area_percent_of_strongest": null, "kinetic_energy_and_motion": "O 65%, P 34%"}, {"frequency_cm-1": 229, "symmetry": "Ag", "area_percent_of_strongest": null, "kinetic_energy_and_motion": "O 55%, Mg 29%, P 15%; bends P₄O₁₂ groups"}, {"frequency_cm-1": 234, "symmetry": "Bg", "area_percent_of_strongest": null, "kinetic_energy_and_motion": "O 57%, P 25%, Mg 17%; bends P₄O₁₂ groups"}, {"frequency_cm-1": 236, "symmetry": "Ag", "area_percent_of_strongest": null, "kinetic_energy_and_motion": "O 88%; bends P₄O₁₂ groups"}, {"frequency_cm-1": 285, "symmetry": "Bg", "area_percent_of_strongest": null, "kinetic_energy_and_motion": "Mg 47%, O 46%"}, {"frequency_cm-1": 297, "symmetry": "Ag", "area_percent_of_strongest": null, "kinetic_energy_and_motion": "O 49%, Mg 40%; bends P₄O₁₂ groups"}, {"frequency_cm-1": 311, "symmetry": "Bg", "area_percent_of_strongest": null, "kinetic_energy_and_motion": "O 91%; bends P₄O₁₂ groups"}, {"frequency_cm-1": 326, "symmetry": "Bg", "area_percent_of_strongest": null, "kinetic_energy_and_motion": "O 45%, Mg 44%"}, {"frequency_cm-1": 331, "symmetry": "Ag", "area_percent_of_strongest": null, "kinetic_energy_and_motion": "O 89%; bends P₄O₁₂ groups"}, {"frequency_cm-1": 347, "symmetry": "Ag", "area_percent_of_strongest": null, "kinetic_energy_and_motion": "O 90%; bends P₄O₁₂ groups"}, {"frequency_cm-1": 356, "symmetry": "Bg", "area_percent_of_strongest": null, "kinetic_energy_and_motion": "O 61%, Mg 25%; bends P₄O₁₂ groups"}, {"frequency_cm-1": 377, "symmetry": "Ag", "area_percent_of_strongest": null, "kinetic_energy_and_motion": "O 81%, P 18%; bends P₄O₁₂ groups"}, {"frequency_cm-1": 393, "symmetry": "Bg", "area_percent_of_strongest": null, "kinetic_energy_and_motion": "O 78%; bends P₄O₁₂ groups"}, {"frequency_cm-1": 416, "symmetry": "Ag", "area_percent_of_strongest": null, "kinetic_energy_and_motion": "O 71%, P 17%; bends P₄O₁₂ groups"}, {"frequency_cm-1": 423, "symmetry": "Bg", "area_percent_of_strongest": null, "kinetic_energy_and_motion": "O 70%, P 23%; bends P₄O₁₂ groups"}, {"frequency_cm-1": 431, "symmetry": "Bg", "area_percent_of_strongest": null, "kinetic_energy_and_motion": "O 83%, P 15%; bends P₄O₁₂ groups"}, {"frequency_cm-1": 445, "symmetry": "Ag", "area_percent_of_strongest": null, "kinetic_energy_and_motion": "O 93%; bends P₄O₁₂ groups"}, {"frequency_cm-1": 456, "symmetry": "Bg", "area_percent_of_strongest": null, "kinetic_energy_and_motion": "O 59%, P 38%; bends P₄O₁₂ groups"}, {"frequency_cm-1": 457, "symmetry": "Ag", "area_percent_of_strongest": null, "kinetic_energy_and_motion": "O 59%, P 41%; bends P₄O₁₂ groups"}, {"frequency_cm-1": 478, "symmetry": "Ag", "area_percent_of_strongest": null, "kinetic_energy_and_motion": "O 65%, P 34%; bends P₄O₁₂ groups"}, {"frequency_cm-1": 528, "symmetry": "Bg", "area_percent_of_strongest": null, "kinetic_energy_and_motion": "O 69%, P 24%; bends P₄O₁₂ groups"}, {"frequency_cm-1": 567, "symmetry": "Ag", "area_percent_of_strongest": null, "kinetic_energy_and_motion": "O 78%, P 22%; bends P₄O₁₂ groups"}, {"frequency_cm-1": 568, "symmetry": "Bg", "area_percent_of_strongest": null, "kinetic_energy_and_motion": "O 79%, P 17%; bends P₄O₁₂ groups"}, {"frequency_cm-1": 578, "symmetry": "Bg", "area_percent_of_strongest": null, "kinetic_energy_and_motion": "O 81%, P 19%; bends P₄O₁₂ groups"}, {"frequency_cm-1": 588, "symmetry": "Ag", "area_percent_of_strongest": null, "kinetic_energy_and_motion": "O 78%, P 18%; bends P₄O₁₂ groups"}, {"frequency_cm-1": 651, "symmetry": "Bg", "area_percent_of_strongest": null, "kinetic_energy_and_motion": "P 50%, O 48%; stretches P–O symmetrically"}, {"frequency_cm-1": 669, "symmetry": "Ag", "area_percent_of_strongest": null, "kinetic_energy_and_motion": "O 51%, P 48%; stretches P–O symmetrically"}, {"frequency_cm-1": 781, "symmetry": "Ag", "area_percent_of_strongest": null, "kinetic_energy_and_motion": "P 72%, O 28%; stretches P–O"}, {"frequency_cm-1": 807, "symmetry": "Bg", "area_percent_of_strongest": null, "kinetic_energy_and_motion": "P 72%, O 28%; stretches P–O"}, {"frequency_cm-1": 921, "symmetry": "Ag", "area_percent_of_strongest": null, "kinetic_energy_and_motion": "O 87%; stretches P–O antisymmetrically"}, {"frequency_cm-1": 921, "symmetry": "Bg", "area_percent_of_strongest": null, "kinetic_energy_and_motion": "O 87%; stretches P–O antisymmetrically"}, {"frequency_cm-1": 1024, "symmetry": "Ag", "area_percent_of_strongest": null, "kinetic_energy_and_motion": "O 69%, P 31%; stretches P–O"}, {"frequency_cm-1": 1046, "symmetry": "Bg", "area_percent_of_strongest": null, "kinetic_energy_and_motion": "O 71%, P 29%; stretches P–O"}, {"frequency_cm-1": 1072, "symmetry": "Ag", "area_percent_of_strongest": null, "kinetic_energy_and_motion": "O 96%; stretches P–O"}, {"frequency_cm-1": 1088, "symmetry": "Bg", "area_percent_of_strongest": null, "kinetic_energy_and_motion": "O 90%; stretches P–O"}, {"frequency_cm-1": 1155, "symmetry": "Bg", "area_percent_of_strongest": null, "kinetic_energy_and_motion": "O 70%, P 30%; stretches P–O"}, {"frequency_cm-1": 1175, "symmetry": "Ag", "area_percent_of_strongest": null, "kinetic_energy_and_motion": "O 70%, P 30%; stretches P–O"}, {"frequency_cm-1": 1258, "symmetry": "Ag", "area_percent_of_strongest": null, "kinetic_energy_and_motion": "O 60%, P 40%; stretches P–O antisymmetrically"}, {"frequency_cm-1": 1287, "symmetry": "Bg", "area_percent_of_strongest": null, "kinetic_energy_and_motion": "O 60%, P 40%; stretches P–O"}, {"frequency_cm-1": 1322, "symmetry": "Bg", "area_percent_of_strongest": null, "kinetic_energy_and_motion": "O 59%, P 41%; stretches P–O antisymmetrically"}, {"frequency_cm-1": 1323, "symmetry": "Ag", "area_percent_of_strongest": null, "kinetic_energy_and_motion": "O 61%, P 39%; stretches P–O"}], "optical_modes_by_where_symmetry_allows_them": {"Raman": "25Ag + 26Bg", "infrared": "27Au + 27Bu"}, "mean_electronic_permittivity_in_PBEsol": null}, "structure": {"cell": {"a": 11.575, "b": 8.355, "c": 9.914, "beta": 119.07}, "sites": [["Cu", "4c", 0.25, 0.25, 0], ["Mg", "4e", 0, 0.5464, 0.25], ["P", "8f", 0.0103, 0.238, 0.4787], ["P", "8f", 0.1959, 0.0107, 0.7078], ["O", "8f", 0.037, 0.3767, 0.4076], ["O", "8f", 0.054, 0.2648, 0.9216], ["O", "8f", 0.0734, 0.1086, 0.1515], ["O", "8f", 0.1461, 0.1457, 0.5774], ["O", "8f", 0.1935, 0.4264, 0.7993], ["O", "8f", 0.2193, 0.0772, 0.8572]], "relaxed_in": "r²SCAN", "starting_structure": "a calculated one from the Materials Project"}, "ground_state": {"method": "r²SCAN", "program": "dft", "energy_above_hull_meV_per_atom": 4, "magnetic_order": "ferromagnetic", "kind_of_order_is_decided_in_this_method": false}, "notes_on_the_results": {"notes": ["By the unsettled areas, the line of largest area, at 91 cm⁻¹ and of symmetry Ag, has an efficiency of 165077 × 10⁻⁹ per cm and steradian, and 19% of the area of all the lines. Together, they have 863910 × 10⁻⁹ per cm and steradian.", "The line at 220 cm⁻¹ is 83% as strong as the strongest, so a small error could make them change places.", "In the vibration at 91 cm⁻¹, with the largest move of an atom taken as 0.1 Å, the first-order changes of length include −0.01 to +0.04 Å for Cu–O (1.93 to 2.30 Å long, and changing most at 2.30) and −0.01 to +0.02 Å for Mg–O (2.00 to 2.18 Å long, and changing most at 2.06).", "For the three strongest lines by the unsettled areas, the sites with at least 15% of the kinetic energy are: O6 (32%) and P2 (17%) in the Ag line at 91 cm⁻¹; O5 (20%), P1 (19%) and O2 (17%) in the Ag line at 220 cm⁻¹; O6 (32%), P2 (27%) and O1 (19%) in the Bg line at 1322 cm⁻¹. An element's sites are numbered in the structure's order.", "With a least direct gap of only 0.44 eV in PBEsol, the Raman strengths are rough, and in our test a gap of 1.2 eV gave ZnO the wrong strongest line. They grow fast as a gap narrows, so any error in the gap shows in them, and a laser of 2.33 eV that is near the real gap, or above it, gives other strengths, by resonance.", "A separate calculation of its harmonic spectrum, by frozen waves, found no imaginary mode at its own wavevectors.", "The remaining notes are on the crystal's structure and ground state.", "The magnetic order is undecided, since the lowest states are too close to rank with confidence.", "Without a U, the gap in r²SCAN of a compound with moments on an open d shell can be several times too narrow."]}, "run_times": {"this_property": ["r²SCAN finite-difference Γ-point phonons with their ground state (36 atoms, 60 k-points, spin-polarised): 33 min on 16 vCPUs (Intel Xeon).", "PBEsol single point, 3 runs (36 atoms, spin-polarised): from 11 s (36 k-points) to 20 s (100 k-points) on 16 vCPUs (Intel Xeon), summing to 48 s.", "PBEsol DFPT Raman tensors and χ⁽²⁾ with their ground state (36 atoms, 48 k-points, 144-point k-mesh for the field's response in a reduced basis, spin-polarised): 57 min on 32 vCPUs (Intel Xeon).", "PBEsol single point with band energies, 2 runs (36 atoms, 100 k-points, spin-polarised): 46 s (bands at 33 k-points) and 76 s (bands at 121 k-points) on 16 vCPUs (Intel Xeon).", "Together these used 40 vCPU-hours."]}}